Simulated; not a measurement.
{"property": "how strain changes a hop's barrier", "host": "rock-salt TiC", "formula": "TiC", "defect": "an interstitial N", "symbol": "N_i", "method": "Plane-wave PAW DFT, in a supercell of 128 sites with 4×4×4 k-points, Methfessel–Paxton smearing of 0.2 eV and the defect's own symmetry, at 0 K and without vibrations, dispersion or spin–orbit coupling. The starts are the lowest form and the highest saddle of the lowest path for long-range travel that a search with elastic bands had found in r²SCAN, without strain and with an older build. PBEsol relaxed the atoms to 0.005 eV/Å without strain, and to 0.01 at each strain of the series. The saddle, to twice those forces, came from a minimum-mode search on 2×2×2 k-points that tested its curvature and order once but not its ends, and was mostly followed by relaxations across that mode and our own Newton steps along it. r²SCAN and RPBE each moved the atoms again, without strain. Each method has its own lattice and elastic constants, and its cutoff's middle is 510 eV in PBEsol, 570 eV in r²SCAN and 510 eV in RPBE. Each relaxed cell was searched for lower electronic states of that symmetry. A strained one starts from the unstrained structure and magnetic order, so another form may come lower under strain. Dipoles come from the stress less the perfect supercell's, averaged over the defect's own symmetry.", "known_error": "This kind missed its check against measurements. The main methods missed five measured migration volumes, all small and four of them in metals, by 93% of their mean size on average, and one in its sign. PBEsol came within 15% on average of ten activation volumes of diffusion in Cu, Ag, Au and Al, but those are mostly the vacancy's formation. Five interstitials' anisotropies at rest in bcc metals came within 4% on average, though four were measured only as one range. No compound or saddle's anisotropy was checked. The k-mesh suits the barrier and the migration volume, in which its error mostly cancels, but is coarse for each state's own relaxation volume and dipole. ", "definitions": "Strain and stress are positive in tension. The conventional cell's a lies along x and its b in the plane of x and y, and tensors are listed as xx, yy, zz, yz, xz and xy. The elastic dipole is minus the formation energy's slope in the strain, with the atoms' chemical potentials fixed. The relaxation volume is that energy's slope in the pressure, where 1 Å³ is 6.24 meV/GPa. It's the crystal's change of volume at a fixed number of sites. An atom's listed neighbours are only its nearest, and may leave out bonds that are over about a tenth longer. The barrier is the saddle's energy over the lowest form's, which needn't lie beside it, and leaves out the defect's formation. The migration dipole is the saddle's less the mean over the lowest form's orientations, and a positive migration volume means that pressure raises the barrier. Under biaxial strain the crystal is a film on the named plane with a free face, and under uniaxial stress a bar along the named direction with free sides, both by linear elasticity. Slopes are for the printed orientation under each equivalent plane or direction. The series takes at each sign the one that lowers the energy most, as if the defect could turn, and does so for the form and the saddle separately, so it gives the easiest copy of this hop, which needn't be enough for long-range travel. The barrier's slopes hold only while a strain splits the lowest form's orientations by less than kT.", "notes": ["In its lowest form the added N has taken a site of C, and the atom between the sites is the C that it ousted.", "Another form lay within 0.15 eV of the lowest, and could fall below it under strain."], "host_crystal": {"space_group": "Fm-3m", "a_b_c_Å": {"PBEsol": [4.293, 4.293, 4.293], "r²SCAN": [4.328, 4.328, 4.328], "RPBE": [4.359, 4.359, 4.359]}, "volume_per_atom_Å3": {"PBEsol": 9.89, "r²SCAN": 10.13, "RPBE": 10.35}, "bulk_modulus_GPa": {"PBEsol": 268, "r²SCAN": 263, "RPBE": 239}, "elastic_constants_in_PBEsol_GPa": {"C11": 556, "C12": 124, "C44": 173}}, "lowest_form": {"structure_in_PBEsol": {"point_group_within_0.04_Å": "3m", "in_words": "One N has 3 Ti at 2.07 Å and 3 Ti at 2.24 Å, and lies 0.17 Å from a site of C, which in the perfect crystal has 6 neighbours at a mean 2.15 Å. One C lies between the sites, with 3 C at 1.54 Å, 1 Ti at 1.91 Å and 3 Ti at 2.17 Å. The host's other largest moves are Ti by 0.45 Å.", "nearest_atoms_Å": ["N -0.70 0.70 -0.70", "C 0.70 -0.70 0.70", "C 1.45 0.42 1.45", "C 1.45 -1.45 -0.42", "C -0.42 -1.45 1.45", "Ti 1.80 -1.80 1.80", "Ti -0.63 0.63 -2.77", "Ti -2.77 0.63 -0.63", "Ti -0.63 2.77 -0.63", "Ti -0.71 -1.54 -0.71", "Ti -0.71 0.71 1.54", "Ti 1.54 0.71 -0.71"]}, "Bader_charges_and_volumes_in_PBEsol": "N -1.56 e and 10.8 Å³; C -0.55 e and 6.1 Å³; the perfect host's C -1.66 e and 11.8 Å³; the perfect host's Ti +1.66 e and 8.0 Å³", "elastic_dipole_eV": {"PBEsol": [10.7, 10.7, 10.7, -6.6, 6.6, -6.6], "r²SCAN": [10.3, 10.3, 10.3, -7.0, 7.0, -7.0], "RPBE": [10.5, 10.5, 10.5, -6.4, 6.4, -6.4]}, "relaxation_volume_Å3": {"PBEsol": 6.4, "r²SCAN": 6.3, "RPBE": 7.0}}, "saddle": {"structure_in_PBEsol": {"point_group_within_0.04_Å": "m", "in_words": "One N lies between the sites, with 1 C at 1.37 Å and 4 Ti at 1.94 to 2.17 Å.", "nearest_atoms_Å": ["N 0.00 0.00 0.00", "C 0.82 0.82 -0.71", "Ti -1.41 1.04 -0.83", "Ti 1.04 -1.41 -0.83", "Ti 0.95 0.95 1.52", "Ti -1.18 -1.18 1.38"]}, "Bader_charges_and_volumes_in_PBEsol": "N -1.27 e and 7.4 Å³", "elastic_dipole_eV": {"PBEsol": [13.3, 13.3, 14.1, 1.5, 1.5, -6.9], "r²SCAN": [13.4, 13.4, 14.7, 1.1, 1.1, -8.2], "RPBE": [12.9, 12.9, 14.2, 1.0, 1.0, -7.6]}, "relaxation_volume_Å3": {"PBEsol": 8.1, "r²SCAN": 8.4, "RPBE": 8.9}}, "hop": {"largest_moves_between_its_ends": "N by (1.1, 0.5, -0.6) Å", "barrier_eV": {"PBEsol": 2.85, "r²SCAN": 2.92, "RPBE": 2.76}, "migration_dipole_eV": {"PBEsol": [2.6, 2.6, 3.3, 1.5, 1.5, -6.9], "r²SCAN": [3.1, 3.1, 4.4, 1.1, 1.1, -8.2], "RPBE": [2.4, 2.4, 3.7, 1.0, 1.0, -7.6]}, "migration_volume_Å3": {"PBEsol": 1.7, "r²SCAN": 2.1, "RPBE": 1.9}, "slopes_of_the_barrier": {"meV_per_%_of_biaxial_strain": {"(0 0 1)": {"PBEsol": -37, "r²SCAN": -39, "RPBE": -30}, "(0 1 0), (1 0 0)": {"PBEsol": -48, "r²SCAN": -60, "RPBE": -49}}, "meV_per_%_of_strain_under_uniaxial_stress": {"[1 0 0], [0 1 0]": {"PBEsol": -15, "r²SCAN": -16, "RPBE": -12}, "[0 0 1]": {"PBEsol": -24, "r²SCAN": -33, "RPBE": -27}}}, "classical_rates_with_an_assumed_prefactor_of_1e13_per_s": {"at_400_°C": {"log10_of_hops_per_s": {"PBEsol": -8.3, "r²SCAN": -8.8, "RPBE": -7.7}, "factor_at_1_GPa_of_pressure": {"PBEsol": 0.83, "r²SCAN": 0.79, "RPBE": 0.81}, "range_of_the_methods_in_decades": 1.2}}}, "agreement_of_the_methods": "Each of the defect's volumes and slopes has 3 methods. Of the 7 that aren't close to zero, they agree on every sign, and their range is a median 21% of the largest size.", "series_in_PBEsol": {"hydrostatic_pressure": {"volume_change_%": [-1.5, 0.0, 1.5], "pressure_GPa": [4.15, 0.0, -3.89], "lowest_form": {"mean_distance_from_N_to_its_6_nearest_Ti_Å": [2.145, 2.156, 2.167]}, "saddle": {"mean_distance_from_N_to_its_1_nearest_C_Å": [1.365, 1.366, 1.367]}, "barrier_eV": [2.893, 2.85, 2.809]}, "biaxial_strain_on_(0 0 1)_unless_another_is_named": {"strain_%": [-2.0, -1.0, 0.0, 1.0, 2.0], "stress_GPa": [-14.01, -6.61, 0.0, 5.89, 11.15], "volume_change_per_unit_strain": 1.55, "lowest_form": {"mean_distance_from_N_to_its_6_nearest_Ti_Å": [2.134, 2.145, 2.156, 2.168, 2.181]}, "saddle": {"plane": ["(0 0 1)", "(0 0 1)", null, "(0 1 0)", "(0 1 0)"], "mean_distance_from_N_to_its_1_nearest_C_Å": [1.362, 1.364, 1.366, 1.367, 1.367]}, "barrier_eV": [2.949, 2.893, 2.85, 2.805, 2.767]}, "uniaxial_stress_along_[1 0 0]_unless_another_is_named": {"strain_%": [-1.0, 0.0, 1.0], "stress_GPa": [-5.38, 0.0, 4.83], "volume_change_per_unit_strain": 0.64, "lowest_form": {"mean_distance_from_N_to_its_6_nearest_Ti_Å": [2.151, 2.156, 2.161]}, "saddle": {"direction": ["[1 0 0]", null, "[0 0 1]"], "mean_distance_from_N_to_its_1_nearest_C_Å": [1.365, 1.366, 1.366]}, "barrier_eV": [2.867, 2.85, 2.829]}}, "run_times": ["PBEsol relaxation and search for lower states of the perfect supercell, in the DFT code (128 atoms): 90 s on 32 vCPUs (AMD EPYC).", "PBEsol relaxation and search for lower states, in the DFT code (129 atoms): 548 s on 32 vCPUs (AMD EPYC 9755).", "PBEsol relaxations and searches for lower states under strain of the perfect supercell, in the DFT code, 5 runs (128 atoms): 177 to 742 s each on 32 vCPUs (AMD EPYC, Intel Xeon).", "PBEsol relaxations and searches for lower states under strain, in the DFT code, 3 runs (129 atoms): 974 to 3,511 s each on 32 vCPUs (AMD EPYC, Intel Xeon).", "PBEsol saddle search, in the DFT code (129 atoms): 573 s on 32 vCPUs (AMD EPYC 9755).", "PBEsol saddle search and search for lower states, in the DFT code (129 atoms): 1,568 s on 32 vCPUs (Intel Xeon).", "PBEsol saddle searches and searches for lower states under strain, in the DFT code, 3 runs (129 atoms): 1,651 to 2,833 s each on 32 vCPUs (Intel Xeon).", "r²SCAN relaxation and search for lower states of the perfect supercell, in the DFT code (128 atoms): 119 s on 32 vCPUs (AMD EPYC).", "r²SCAN relaxation and search for lower states, in the DFT code (129 atoms): 393 s on 32 vCPUs (Intel Xeon).", "r²SCAN saddle search and search for lower states, in the DFT code (129 atoms): 1,384 s on 32 vCPUs (Intel Xeon).", "RPBE relaxation and search for lower states of the perfect supercell, in the DFT code (128 atoms): 77 s on 32 vCPUs (AMD EPYC).", "RPBE relaxation and search for lower states, in the DFT code (129 atoms): 540 s on 32 vCPUs (AMD EPYC 9755).", "RPBE saddle search and search for lower states, in the DFT code (129 atoms): 659 s on 32 vCPUs (Intel Xeon)."]}